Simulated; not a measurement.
{"formula": "In2CrF5", "space_group": "P-1", "property": "Bader charges", "method": {"name": "r²SCAN+U (U = 1 eV on Cr), with Bader's analysis of the density", "program": "our DFT code", "known_error": "In our tests on over 100 crystals, our DFT code's and VASP's mean charges of an element differed by 0.01 e in the median, and by about 0.3 e at most, in perchlorates, where our DFT code's match a calculation with all the electrons."}, "notes": ["A Bader charge is not an oxidation state: in a salt it's usually smaller, and in an alloy it also counts how the atoms share the space.", "Our own script averages the atoms' charges, and gives any maximum of the density on a bond between two like atoms of a non-metal or metalloid to those atoms.", "The remaining notes are on the crystal's structure and ground state.", "In our tests on five chlorides and bromides, the gap in r²SCAN with a U was up to 1.5 eV too narrow. We have tested no fluoride, whose gap may be several eV too narrow.", "r²SCAN+U can choose the wrong magnetic order, or give one to a crystal that really has none."], "caution": "The crystal's structure or ground state is in some doubt; see the notes after the results.", "values": {"mean_charges_e": {"In": 0.9, "Cr": 2.06, "F": -0.77}, "mean_basin_volumes_Å3": {"In": 27.4, "Cr": 7.5, "F": 14.0}}, "structure": {"cell": {"a": 5.46, "b": 7.249, "c": 7.869, "alpha": 112.44, "beta": 105.66, "gamma": 99.53}, "sites": [["In", "2i", 0.3159, 0.1091, 0.6674], ["In", "2i", 0.3806, 0.6386, 0.6809], ["Cr", "1a", 0, 0, 0], ["Cr", "1c", 0, 0.5, 0], ["F", "2i", 0.1353, 0.3819, 0.7964], ["F", "2i", 0.1384, 0.773, 0.0149], ["F", "2i", 0.1623, 0.1577, 0.2769], ["F", "2i", 0.3222, 0.1284, 0.982], ["F", "2i", 0.3377, 0.5576, 0.1966]], "relaxed_in": "r²SCAN+U (U = 1 eV on Cr)", "starting_structure": "a guess, made by putting other elements into another crystal's structure, and relaxing or resizing it with learned potentials"}, "ground_state": {"method": "r²SCAN+U", "program": "our DFT code", "energy_above_hull_meV_per_atom": 9, "magnetic_order": "ferromagnetic", "kind_of_order_is_decided_in_this_method": false}, "notes_on_the_results": {"notes": ["The remaining notes are on the crystal's structure and ground state.", "The magnetic order is undecided, since the lowest states are too close to rank with confidence.", "The gap depends on the order: in r²SCAN+U and on the same k-points, another state, with opposed spins and no net moment, has a gap that is 0.12 eV wider."]}, "run_times": {"this_property": ["Our DFT code, r²SCAN+U single point with Bader charges (16 atoms, 240 k-points, spin-polarised): 77 s on 16 vCPUs (AMD EPYC)."]}}